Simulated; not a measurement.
{"series": "Core levels after adsorption of the carboxylic acids, RCOOH, on bare anatase TiO₂(101)", "what_changes": "the group R", "about": "These values are gathered from the members' own records, and the series may have further members that aren't given here. A pair of members is compared in the methods that have both. The methods disagree on it if two put it in opposite orders, each by more than any stated margin, and it's otherwise too close to tell if one is within that margin. Signs are counted likewise. A percentage is null where the mean size is within the margin. Agreement between methods doesn't show that they're right.", "quantities": [{"quantity": "O 1s binding energy from the clean face's vacuum level, in eV", "methods_and_checks": ["Plane-wave PAW DFT in VASP 6.6.1, as the difference of total energies with and without a core hole, corrected on a surface for the hole's periodic images. Each functional takes the same structure, which r²SCAN+rVV10 in our DFT code relaxed, mostly from a learned potential's proposal. Each element's binding energies are tied to one measured line, so the functionals' agreement on their size shows little, and it's their changes between members that test them. The runs have a frozen core, and on our test molecules r²SCAN's 2p shifts of Al, Si, P and S were on average 6 to 7% larger than all-electron PySCF's, by up to 0.6 eV, and some metals' were off by as large a share or more. A small shift whose initial- and final-state parts nearly cancel can be off by a larger one. A member with unlike atoms of an element gives the sort that its note names. Unless the quantity names an element, that atom can be of another element from one member to the next, as the one that binds comes first. Outside metals each face has its own zero, its vacuum level, so a change of binding energy between faces includes that of their potentials, and spectra wouldn't show it as it stands. Members can differ in their site and coverage, and their own records have the known errors."], "members": [{"member": "HCOOH", "note": "1s of O in HCOOH, bonded to C, and to Ti of the surface", "r²SCAN": 538.29, "HSE06": 538.32, "PBEsol": 538.26}, {"member": "AcOH", "note": "1s of O in AcOH, bonded to C, and to Ti of the surface", "r²SCAN": 537.93, "HSE06": 537.97, "PBEsol": 537.91}, {"member": "EtCOOH", "note": "1s of O in EtCOOH, bonded to C, and to Ti of the surface", "r²SCAN": 537.87, "HSE06": 537.9, "PBEsol": 537.85}, {"member": "CF3COOH", "note": "1s of O in CF3COOH, bonded to C, and to Ti of the surface; its sort is unchecked against measurements", "r²SCAN": 538.26, "HSE06": 538.31, "PBEsol": 538.2}], "agreement": {"margin": 0.1, "all methods": {"on_each_member's_sign": {"agree": 4, "disagree": 0}, "on_each_pair's_order": {"agree": 4, "disagree": 0, "too_close_to_tell": 2}}, "HSE06 against r²SCAN": {"on_each_member's_sign": {"agree": 4, "disagree": 0}, "on_each_pair's_order": {"agree": 4, "disagree": 0, "too_close_to_tell": 2}, "mean_difference": 0.0375, "mean_absolute_difference_as_percent_of_the_mean_size": 0.0, "mean_absolute_difference_in_changes_between_members_as_percent_of_their_mean_size": 4.4}, "PBEsol against r²SCAN": {"on_each_member's_sign": {"agree": 4, "disagree": 0}, "on_each_pair's_order": {"agree": 4, "disagree": 0, "too_close_to_tell": 2}, "mean_difference": -0.0325, "mean_absolute_difference_as_percent_of_the_mean_size": 0.0, "mean_absolute_difference_in_changes_between_members_as_percent_of_their_mean_size": 8.2}}}, {"quantity": "shift of the named atom's line from the free molecule's, in eV", "methods_and_checks": ["Plane-wave PAW DFT in VASP 6.6.1, as the difference of total energies with and without a core hole, corrected on a surface for the hole's periodic images. Each functional takes the same structure, which r²SCAN+rVV10 in our DFT code relaxed, mostly from a learned potential's proposal. Each element's binding energies are tied to one measured line, so the functionals' agreement on their size shows little, and it's their changes between members that test them. The runs have a frozen core, and on our test molecules r²SCAN's 2p shifts of Al, Si, P and S were on average 6 to 7% larger than all-electron PySCF's, by up to 0.6 eV, and some metals' were off by as large a share or more. A small shift whose initial- and final-state parts nearly cancel can be off by a larger one. A member with unlike atoms of an element gives the sort that its note names. Unless the quantity names an element, that atom can be of another element from one member to the next, as the one that binds comes first. Outside metals each face has its own zero, its vacuum level, so a change of binding energy between faces includes that of their potentials, and spectra wouldn't show it as it stands. Members can differ in their site and coverage, and their own records have the known errors."], "members": [{"member": "HCOOH", "note": "1s of O in HCOOH, bonded to C, and to Ti of the surface; counted from free HCOOH's O bonded to C", "r²SCAN": -0.59, "HSE06": -0.55, "PBEsol": -0.7}, {"member": "AcOH", "note": "1s of O in AcOH, bonded to C, and to Ti of the surface; counted from free AcOH's O bonded to C", "r²SCAN": -0.26, "HSE06": -0.23, "PBEsol": -0.35}, {"member": "EtCOOH", "note": "1s of O in EtCOOH, bonded to C, and to Ti of the surface; counted from free EtCOOH's O bonded to C", "r²SCAN": -0.19, "HSE06": -0.16, "PBEsol": -0.28}, {"member": "CF3COOH", "note": "1s of O in CF3COOH, bonded to C, and to Ti of the surface; counted from free CF3COOH's O bonded to C; its sort is unchecked against measurements", "r²SCAN": -1.21, "HSE06": -1.18, "PBEsol": -1.28}], "agreement": {"margin": 0.1, "all methods": {"on_each_member's_sign": {"agree": 4, "disagree": 0}, "on_each_pair's_order": {"agree": 5, "disagree": 0, "too_close_to_tell": 1}}, "HSE06 against r²SCAN": {"on_each_member's_sign": {"agree": 4, "disagree": 0}, "on_each_pair's_order": {"agree": 5, "disagree": 0, "too_close_to_tell": 1}, "mean_difference": 0.0325, "mean_absolute_difference_as_percent_of_the_mean_size": 5.8, "mean_absolute_difference_in_changes_between_members_as_percent_of_their_mean_size": 0.9}, "PBEsol against r²SCAN": {"on_each_member's_sign": {"agree": 4, "disagree": 0}, "on_each_pair's_order": {"agree": 5, "disagree": 0, "too_close_to_tell": 1}, "mean_difference": -0.09, "mean_absolute_difference_as_percent_of_the_mean_size": 16.0, "mean_absolute_difference_in_changes_between_members_as_percent_of_their_mean_size": 3.5}}}, {"quantity": "C 1s binding energy from the clean face's vacuum level, in eV", "methods_and_checks": ["Plane-wave PAW DFT in VASP 6.6.1, as the difference of total energies with and without a core hole, corrected on a surface for the hole's periodic images. Each functional takes the same structure, which r²SCAN+rVV10 in our DFT code relaxed, mostly from a learned potential's proposal. Each element's binding energies are tied to one measured line, so the functionals' agreement on their size shows little, and it's their changes between members that test them. The runs have a frozen core, and on our test molecules r²SCAN's 2p shifts of Al, Si, P and S were on average 6 to 7% larger than all-electron PySCF's, by up to 0.6 eV, and some metals' were off by as large a share or more. A small shift whose initial- and final-state parts nearly cancel can be off by a larger one. A member with unlike atoms of an element gives the sort that its note names. Unless the quantity names an element, that atom can be of another element from one member to the next, as the one that binds comes first. Outside metals each face has its own zero, its vacuum level, so a change of binding energy between faces includes that of their potentials, and spectra wouldn't show it as it stands. Members can differ in their site and coverage, and their own records have the known errors."], "members": [{"member": "HCOOH", "note": "1s of C in HCOOH, bonded to H and 2 O; its own record has a doubt. Its energy was slow to settle, probably as electrons drifted into a level that the hole pulls down, so every functional's value may include some or all of that transfer.", "HSE06": 295.3, "PBEsol": 294.67}, {"member": "AcOH", "note": "1s of C in AcOH, bonded to 2 O and C; its own record has a doubt. Its energy was slow to settle, probably as electrons drifted into a level that the hole pulls down, so every functional's value may include some or all of that transfer.", "HSE06": 295.26, "PBEsol": 294.69}, {"member": "EtCOOH", "note": "1s of C in EtCOOH, bonded to 2 O and C; its own record has a doubt. Its energy was slow to settle, probably as electrons drifted into a level that the hole pulls down, so every functional's value may include some or all of that transfer.", "HSE06": 295.1, "PBEsol": 294.53}, {"member": "CF3COOH", "note": "1s of C in CF3COOH, bonded to 2 O and C; its own record has a doubt; its sort is unchecked against measurements. Its energy was slow to settle, probably as electrons drifted into a level that the hole pulls down, so every functional's value may include some or all of that transfer.", "r²SCAN": 295.08, "HSE06": 295.5, "PBEsol": 294.82}]}, {"quantity": "shift from the substrate's own line, of a surface atom that the species has changed, in eV", "methods_and_checks": ["Plane-wave PAW DFT in VASP 6.6.1, as the difference of total energies with and without a core hole, corrected on a surface for the hole's periodic images. Each functional takes the same structure, which r²SCAN+rVV10 in our DFT code relaxed, mostly from a learned potential's proposal. Each element's binding energies are tied to one measured line, so the functionals' agreement on their size shows little, and it's their changes between members that test them. The runs have a frozen core, and on our test molecules r²SCAN's 2p shifts of Al, Si, P and S were on average 6 to 7% larger than all-electron PySCF's, by up to 0.6 eV, and some metals' were off by as large a share or more. A small shift whose initial- and final-state parts nearly cancel can be off by a larger one. A member with unlike atoms of an element gives the sort that its note names. Unless the quantity names an element, that atom can be of another element from one member to the next, as the one that binds comes first. Outside metals each face has its own zero, its vacuum level, so a change of binding energy between faces includes that of their potentials, and spectra wouldn't show it as it stands. Members can differ in their site and coverage, and their own records have the known errors."], "members": [{"member": "HCOOH", "note": "2p3/2 of surface Ti bonded to 5 O, and to O of the species", "r²SCAN": 0.14, "HSE06": 0.13, "PBEsol": 0.13}, {"member": "AcOH", "note": "2p3/2 of surface Ti bonded to 5 O, and to O of the species", "r²SCAN": 0.15, "HSE06": 0.15, "PBEsol": 0.14}, {"member": "EtCOOH", "note": "2p3/2 of surface Ti bonded to 5 O, and to O of the species", "r²SCAN": 0.13, "HSE06": 0.13, "PBEsol": 0.12}, {"member": "CF3COOH", "note": "2p3/2 of surface Ti bonded to 5 O, and to O of the species; its sort is unchecked against measurements", "r²SCAN": 0.12, "HSE06": 0.1, "PBEsol": 0.1}], "agreement": {"margin": 0.1, "all methods": {"on_each_member's_sign": {"agree": 3, "disagree": 0, "too_close_to_tell": 1}, "on_each_pair's_order": {"agree": 0, "disagree": 0, "too_close_to_tell": 6}}, "HSE06 against r²SCAN": {"on_each_member's_sign": {"agree": 3, "disagree": 0, "too_close_to_tell": 1}, "on_each_pair's_order": {"agree": 0, "disagree": 0, "too_close_to_tell": 6}, "mean_difference": -0.0075, "mean_absolute_difference_as_percent_of_the_mean_size": 5.6, "mean_absolute_difference_in_changes_between_members_as_percent_of_their_mean_size": null}, "PBEsol against r²SCAN": {"on_each_member's_sign": {"agree": 3, "disagree": 0, "too_close_to_tell": 1}, "on_each_pair's_order": {"agree": 0, "disagree": 0, "too_close_to_tell": 6}, "mean_difference": -0.0125, "mean_absolute_difference_as_percent_of_the_mean_size": 9.3, "mean_absolute_difference_in_changes_between_members_as_percent_of_their_mean_size": null}}}]}